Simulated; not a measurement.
{"formula": "Ag3In8Ga", "space_group": "Pm-3m", "property": "Bader charges", "method": {"name": "r²SCAN, with Bader's analysis of the density", "program": "our DFT code", "known_error": "In our tests on over 100 crystals, our DFT code's and VASP's mean charges of an element differed by 0.01 e in the median, and by about 0.3 e at most, in perchlorates, where our DFT code's match a calculation with all the electrons."}, "notes": ["A Bader charge is not an oxidation state: in a salt it's usually smaller, and in an alloy it also counts how the atoms share the space.", "Our own script averages the atoms' charges, and gives any maximum of the density on a bond between two like atoms of a non-metal or metalloid to those atoms.", "Electrons between the atoms, as in an electride, count as an atom's unless the density has a maximum there."], "structure": {"cell": {"a": 6.631}, "sites": [["Ag", "3c", 0, 0.5, 0.5], ["In", "8g", 0.2512, 0.2512, 0.2512], ["Ga", "1a", 0, 0, 0]], "relaxed_in": "r²SCAN", "starting_structure": "a calculated one from the Alexandria database"}, "values": {"mean_charges_e": {"Ag": -0.57, "In": 0.26, "Ga": -0.38}, "mean_basin_volumes_Å3": {"Ag": 22.7, "In": 25.2, "Ga": 21.6}}, "ground_state": {"method": "r²SCAN", "program": "our DFT code", "energy_above_hull_meV_per_atom": 3, "magnetic_order": "none"}, "run_times": {"this_property": ["Our DFT code, r²SCAN single point with Bader charges (12 atoms, 500 k-points): 25 s on 4 vCPUs (AMD EPYC)."]}}